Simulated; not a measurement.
{"formula": "MgV2O6", "space_group": "C2/c", "property": "band gap under pressure", "method": {"name": "r²SCAN, from cells of slightly less and more volume with the shape and atoms relaxed, at 0 K", "program": "dft", "known_error": "In our tests of r²SCAN on nine mostly stiff crystals without moments, the gap's dE/d ln V was on average 1.0 eV from the measured one and its dE/dP 7 meV per GPa, though a soft crystal's error per GPa can be many times that."}, "notes": ["The remaining notes are on the crystal's structure and ground state.", "In our tests on thirteen oxides of pentavalent V, the gap in r²SCAN was from 13% narrower than the measured one to 30% wider, and more often wider."], "caution": "Some of these results are doubtful; see the notes after them.", "values": {"gap_slope_with_pressure_meV_per_GPa": -6.5, "gap_slope_with_log_volume_eV": 0.38, "least_direct_gap_slope_with_log_volume_eV": 0.11, "hydrostatic_bulk_modulus_GPa": 59.0}, "structure": {"cell": {"a": 10.004, "b": 8.972, "c": 5.789, "beta": 110.86}, "sites": [["Mg", "4e", 0, 0.0859, 0.25], ["V", "8f", 0.2037, 0.4102, 0.2461], ["O", "8f", 0.117, 0.0781, 0.6381], ["O", "8f", 0.1387, 0.4915, 0.9492], ["O", "8f", 0.1484, 0.2371, 0.2272]], "relaxed_in": "r²SCAN", "starting_structure": "a guess, made by putting other elements into another crystal's structure, and relaxing or resizing it with learned potentials"}, "ground_state": {"method": "r²SCAN", "program": "dft", "energy_above_hull_meV_per_atom": 0, "band_gap_eV": 3.24, "magnetic_order": "none"}, "notes_on_the_results": {"notes": ["With 2% less and more volume (steps of 0.02 in ln V), and the shape and atoms relaxed, the pressure changes by +1.22 and −1.14 GPa, which is a bulk modulus of 59.0 GPa. Each 1% of volume changes a by 0.25%, b by 0.46% and c by 0.26%, and the angles too.", "The r²SCAN gap changes by −7 meV when squeezed and by +8 meV when stretched, so dE/d ln V is 0.38 eV and dE/dP is −6.5 meV per GPa.", "The least direct gap changes by −2 meV when squeezed and by +2 meV when stretched, so its dE/d ln V is 0.11 eV and its dE/dP is −1.9 meV per GPa.", "A slope of under 1 eV in the volume is within the method's error, so even its sign is unsure."]}, "run_times": {"this_property": ["r²SCAN relaxation in a fixed cell, 9 runs (18 atoms, 168 k-points): from 11 s (2 steps) to 26 s (4 steps) on 16 vCPUs (AMD EPYC), summing to 2.9 min.", "r²SCAN single point with band energies, 3 runs (18 atoms, 36 k-points, bands at 60 k-points): 7 to 10 s each on 16 vCPUs (AMD EPYC), summing to 26 s.", "Together these used 53 vCPU-minutes."]}}